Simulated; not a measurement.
{"formula": "Sr2PdTeO6", "space_group": "C2/m", "property": "orbital make-up of the electronic states", "method": {"name": "r²SCAN, with Löwdin's projections of the states", "program": "our DFT code", "known_error": "In our tests on 61 crystals, our DFT code and VASP agreed within 0.05 eV on a centre and 1 point on a share nine times in ten, but another choice of orbitals often changes a share by 10 to 60% of itself, and typically moves a centre by 0.1 eV, or by 0.3 for an early metal's d and 0.7 for a metal's p."}, "notes": ["Our DFT code projects the states on free atoms' orbitals, made orthogonal by Löwdin's method, and our own script averages over energy, so counts and shares are approximate.", "A shell's centre is the mean energy of the middle 80% of its filled states, over all its element's atoms, and its marks are the means around their 10% and 90% points. Its count includes its share of the bonds, so a formally empty shell has one too.", "What a shell has below the lowest energy that is counted, as in the 2s bands of N, O and F, is left out, so its count can be short.", "Energies are from the valence-band top, and states are counted down to −12 eV, or −17 for Te 5s. A shell may have gaps between its marks, so its centre is a mean and needn't be a level. Weight in a distant band can pull a mark far out, and the centre too.", "The shares of the highest filled and the lowest empty state are means over any states that are degenerate with them. Those within 0.3 eV can differ, since a flatter band nearby can outweigh that state.", "The rest of the states lies in shells that aren't named, such as most elements' outer s, or in no orbital, as between the atoms. Most metals' empty p shells aren't projected on, so their neighbours' counts and shares take in part of that weight.", "The empty d shell of Sr is projected on for the shares, and not for the counts.", "The d shell of Sr is wide enough to take in part of the neighbours' states, so its weight in the filled states can be too high.", "These states are calculated without spin–orbit coupling, which would split Te 5p.", "The remaining notes are on the crystal's structure and ground state.", "In our tests on compounds of Rh, Ir, Pd, Pt or Au with oxygen or a halogen, the gap in r²SCAN was typically 30 to 50% narrower than HSE06's, which may itself be too wide."], "structure": {"cell": {"a": 10.762, "b": 5.406, "c": 5.052, "beta": 109.76}, "sites": [["Sr", "4i", 0.2309, 0, 0.7158], ["Pd", "2a", 0, 0, 0], ["Te", "2d", 0, 0.5, 0.5], ["O", "4i", 0.3263, 0, 0.2307], ["O", "8j", 0.0715, 0.2494, 0.3115]], "relaxed_in": "r²SCAN", "starting_structure": "a calculated one from the Alexandria database"}, "values": {"filled_shells": {"Pd 4d": {"electrons_per_atom": 8.6, "centre_eV": -1.96, "lower_mark_eV": -5.0, "upper_mark_eV": -0.4}, "Te 5s": {"electrons_per_atom": 0.7, "centre_eV": -10.03, "lower_mark_eV": -10.9, "upper_mark_eV": -7.8}, "Te 5p": {"electrons_per_atom": 1.2, "centre_eV": -6.04, "lower_mark_eV": -6.9, "upper_mark_eV": -3.7}, "O 2p": {"electrons_per_atom": 5.1, "centre_eV": -3.06, "lower_mark_eV": -6.1, "upper_mark_eV": -1.2}}, "shares_within_0.3_eV_of_the_valence_band_top_percent": {"Pd 4d": 49, "O 2p": 47, "Sr 4d": 2, "the rest": 2}, "shares_within_0.3_eV_of_the_conduction_band_bottom_percent": {"Pd 4d": 44, "O 2p": 38, "Te 5s": 5, "Sr 4d": 2, "Te 5p": 1, "the rest": 11}, "shares_of_the_highest_filled_state_percent": {"O 2p": 50, "Pd 4d": 46, "Sr 4d": 2, "the rest": 2}, "shares_of_the_lowest_empty_state_percent": {"Pd 4d": 41, "O 2p": 41, "Te 5s": 7, "Sr 4d": 2, "the rest": 10}}, "ground_state": {"method": "r²SCAN", "program": "our DFT code", "energy_above_hull_meV_per_atom": 14, "magnetic_order": "none"}, "run_times": {"this_property": ["Our DFT code, r²SCAN single point with density of states, 2 runs (10 atoms, 6×6×6 k-mesh, 12×12×12 k-mesh for the density of states): 23 to 48 s each on 16 vCPUs.", "Of these, the runs added for the analysis of the shells (methods run: r²SCAN) used 13 vCPU-minutes.", "Of these, the runs added for the analysis of the band edges (methods run: r²SCAN) used 6.1 vCPU-minutes.", "A calculation may also rest on runs that weren't added for it."]}}